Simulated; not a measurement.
{"formula": "Au4Zn3", "space_group": "R-3m", "property": "relaxed structure and formation energy", "method": {"name": "r²SCAN", "program": "dft", "known_error": "On alloys and other crystals with few anions or none in our tests, it missed measured formation enthalpies by 0.05 eV per atom and volumes by 1.5% on average. Its competing phases and elements may have used any of our builds. Put on one zero, their energies agreed within 0.13 meV per atom in nine of ten, but about one magnetic run in fifty ended in another state."}, "notes": ["A learned potential took the relaxation's first steps, and DFT finished it. No distortion of lower symmetry was looked for, except any that an order of spins or orbitals brings, so the crystal may be unstable against one.", "The values with spin–orbit coupling rest on a further run, with no atom moved. All the others leave it out.", "The hull is built from a list of measured and predicted phases of these elements, in the same method. Most of those were relaxed by a learned potential and then loosely by DFT, which in a few left the potential's cell as it was.", "In our tests the cohesive energies of 22 transition metals missed by 0.4 eV per atom on average, and a compound carries its elements' errors in proportion.", "The states at the Fermi level are averaged over about 0.1 eV.", "A label such as Au1 counts that element's sites, in the structure's order.", "The formation energy is relative to fcc Au and hcp Zn."], "values": {"formation_energy_eV_per_atom": -0.167, "energy_above_hull_meV_per_atom": 42, "cohesive_energy_eV_per_atom": 2.75, "band_gap_eV": 0.0, "states_at_fermi_level_per_eV_per_atom": 0.27, "unenhanced_sommerfeld_coefficient_mJ_per_K2_per_mol_of_atoms": 0.65, "density_g_per_cm3": 13.87, "volume_Å3_per_atom": 16.83, "magnetic_order": "none", "formation_energy_with_spin_orbit_eV_per_atom": -0.168, "band_gap_with_spin_orbit_eV": 0.0, "states_at_fermi_level_with_spin_orbit_per_eV_per_atom": 0.28, "dimensions_of_bonding": 3, "is_polar": false, "nearest_neighbours_Å": {"Au–Zn": 2.59}, "neighbours": {"Au1": "5 Zn (1 at 2.59, 3 at 2.68 and 1 at 2.69 Å) and 6 Au at 3.05 Å", "Au2": "7 Zn (3 at 2.66, 3 at 2.72 and 1 at 2.79 Å) and 3 Au at 3.05 Å", "Zn1": "8 Au (2 at 2.69 and 6 at 2.72 Å) and 6 Zn at 3.10 Å", "Zn2": "8 Au at 2.59 to 2.79 Å and 3 Zn at 3.10 Å"}, "lowest_mixture_of_other_formulas": [{"formula": "Au5Zn3", "space_group": "Ibam", "share_of_atoms": 0.571, "formation_energy_eV_per_atom": -0.192, "structure_is_from": "the Materials Project"}, {"formula": "AuZn", "space_group": "P2_13", "share_of_atoms": 0.429, "formation_energy_eV_per_atom": -0.232, "structure_is_by_analogy": true}], "energy_above_that_mixture_meV_per_atom": 42}, "structure": {"cell": {"a": 4.385, "c": 21.224}, "sites": [["Au", "6c", 0, 0, 0.1266], ["Au", "6c", 0, 0, 0.3801], ["Zn", "3a", 0, 0, 0], ["Zn", "6c", 0, 0, 0.2488]], "relaxed_in": "r²SCAN", "before_relaxation": {"source": "a calculated one from the Alexandria database", "space_group": "R-3m", "cell": {"a": 4.444, "c": 21.495}, "sites": [["Au", "6c", 0, 0, 0.1267], ["Au", "6c", 0, 0, 0.3812], ["Zn", "3a", 0, 0, 0], ["Zn", "6c", 0, 0, 0.2492]]}}, "notes_on_the_results": {"notes": ["Another structure of this formula, one from Alexandria in space group R-3, lies 27 meV per atom below the crystal. That structure has a formation energy of −0.194 eV per atom and 16.0 Å³ per atom, and is listed with 14 atoms in its primitive cell. On its own mesh of k-points, that structure's gap is zero in r²SCAN.", "The AuZn in the mixture lies 10 meV per atom below a measured form, which is in space group Pm-3m (COD 1510322).", "No lower state came from starting with parallel spins."]}, "run_times": {"relaxation_and_ground_state": ["The learned potential PET-MAD, first guess at the structure, which DFT may not use (7 atoms): 12 s on 4 vCPUs (Intel Xeon).", "r²SCAN single point, 5 runs (7 atoms): from 7 s (256 k-points, light settings) to 15 s (864 k-points) on 4 vCPUs (Intel Xeon), summing to 54 s.", "r²SCAN relaxation (7 atoms, 392 k-points, 6 steps): 20 s on 4 vCPUs (Intel Xeon).", "r²SCAN relaxation (7 atoms, 864 k-points, 6 steps): 19 s on 16 vCPUs (Intel Xeon).", "r²SCAN single point with band energies (7 atoms, 392 k-points, bands at 213 k-points): 31 s on 4 vCPUs (Intel Xeon).", "r²SCAN single point with density of states (7 atoms, 196 k-points, 1,568-point k-mesh for the density of states): 20 s on 4 vCPUs (Intel Xeon).", "r²SCAN+SOC single point with density of states (7 atoms, 196 k-points, 1,568-point k-mesh for the density of states): 26 s on 16 vCPUs (Intel Xeon).", "Together these used 21 vCPU-minutes."]}}